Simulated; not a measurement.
{"formula": "C5H4O2", "space_group": "Pna2_1", "property": "Bader charges", "method": {"name": "r²SCAN+rVV10, with Bader's analysis of the density", "program": "our DFT code", "known_error": "In our tests on over 100 crystals, our DFT code's and VASP's mean charges of an element differed by 0.01 e in the median, and by about 0.3 e at most, in perchlorates, where our DFT code's match a calculation with all the electrons."}, "notes": ["Sites are numbered by element in the order of the structure's list, and are given only where an element's atoms differ by 0.05 e or more.", "A Bader charge is not an oxidation state: in a salt it's usually smaller, and in an alloy it also counts how the atoms share the space.", "Our own script averages the atoms' charges, and gives any maximum of the density on a bond between two like atoms of a non-metal or metalloid to those atoms.", "The remaining notes are on the crystal's structure and ground state.", "In a crystal of molecules, the gap in r²SCAN+rVV10 was typically 35 to 45% narrower than by G₀W₀ in our tests."], "caution": "The crystal's structure or ground state is in some doubt; see the notes after the results.", "values": {"mean_charges_e": {"C": 0.39, "H": 0.11, "O": -1.2}, "charges_of_unlike_sites_e": {"C1": -0.01, "C2": -0.02, "C3": 1.46, "C4": 0.05, "C5": 0.46, "O1": -1.24, "O2": -1.16}, "mean_basin_volumes_Å3": {"C": 9.8, "H": 5.8, "O": 16.0}}, "structure": {"cell": {"a": 19.079, "b": 3.751, "c": 5.834}, "sites": [["C", "4a", 0.0631, 0.1691, 0], ["C", "4a", 0.0838, 0.3462, 0.1918], ["C", "4a", 0.1125, 0.0772, 0.8255], ["C", "4a", 0.1548, 0.4475, 0.2215], ["C", "4a", 0.2004, 0.3724, 0.0516], ["H", "4a", 0.0093, 0.0858, 0.9764], ["H", "4a", 0.0461, 0.4109, 0.3244], ["H", "4a", 0.1714, 0.5867, 0.374], ["H", "4a", 0.2554, 0.4426, 0.0508], ["O", "4a", 0.1026, 0.9033, 0.6523], ["O", "4a", 0.181, 0.1998, 0.8595]], "relaxed_in": "r²SCAN+rVV10", "starting_structure": "a measured one from the Crystallography Open Database"}, "ground_state": {"method": "r²SCAN+rVV10", "program": "our DFT code", "energy_above_hull_meV_per_atom": 294, "magnetic_order": "none"}, "notes_on_the_results": {"notes": ["The remaining notes are on the crystal's structure and ground state.", "Its volume ends 5% smaller than in the measured structure from which it began. The calculation leaves out thermal and zero-point expansion.", "Another structure of this formula, one from the Materials Project in space group P-1, whose strongest bonds, judged by their lengths, form chains, lies 71 meV per atom below the crystal."]}, "run_times": {"this_property": ["Our DFT code, r²SCAN+rVV10 single point with Bader charges (44 atoms, 120 k-points): 27 s on 16 vCPUs (AMD EPYC)."]}}